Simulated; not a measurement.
{"formula": "GaN", "space_group": "P6_3mc", "property": "the optical frequencies, with the atoms that move in each", "method": {"name": "lattice dynamics at Γ, starting from the crystal as relaxed in PBE", "program": "our DFT code", "run_in": "PBE", "as_run": ["Our DFT code calculated the vibrations at Γ by perturbation theory in PBE, for the relaxed crystal."], "in_general": "The harmonic frequencies at the zone centre of the primitive cell are calculated in the ground state's own method and magnetic order, for a metal or an insulator. They leave out the longitudinal shift, anharmonicity and the rest of the zone, so they can't show that a crystal is stable. Against 15 or more crystals' measurements, r²SCAN's and HSE06's highest frequency was typically 2 or 3% off, more if soft. Our DFT code gives the force constants, or VASP the forces on displaced atoms, from which our own scripts take them. The scripts impose the crystal's symmetry and the acoustic sum rule, and find the modes."}, "notes": ["Our DFT code calculated the vibrations at Γ by perturbation theory in PBE, for the relaxed crystal."], "values": {"lowest_optical_vibration_at_Γ_in_cm⁻¹": 136, "highest_vibration_at_Γ_without_the_longitudinal_shift_in_cm⁻¹": 657}, "structure": {"cell": {"a": 3.218, "c": 5.243}, "sites": [["Ga", "2b", "1/3", "2/3", 0], ["N", "2b", "1/3", "2/3", 0.3767]], "relaxed_in": "PBE", "starting_structure": "a calculated one from the Materials Project"}, "notes_on_the_results": {"notes": ["Optical vibrations at Γ in cm⁻¹, each with the element that has the largest share of its kinetic energy: 136 (×2, 89% Ga), 319 (100% Ga), 502 (83% N), 525 (×2, 83% N), 532 (×2, 89% N), 657 (100% N). In a polar crystal these are the transverse frequencies.", "Each element's frequency in cm⁻¹, if one of its atoms moved in every primitive cell, all in step, with the other atoms held, as a root mean square over sites and directions: Ga 236 and N 517. That leaves out the forces between an atom and its own copies, the nearest 3.2 Å away, so an atom that moved alone could be far faster. The root mean square of all the frequencies at Γ, with the three acoustic ones as zero, is 402 cm⁻¹."]}, "run_times": {"this_calculation": ["Our DFT code, PBE DFPT Γ-point phonons with their ground state (4 atoms, 405 k-points): 9 s on 4 vCPUs (Intel Xeon)."]}}